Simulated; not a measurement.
{"formula": "Ag2BiCuF8", "space_group": "P-1", "property": "plasma frequency and Fermi velocity", "method": {"name": "r²SCAN+U (U = 3 eV on Cu)", "program": "The DFT code and BoltzTraP2 26.3.1", "known_error": "In our tests on 28 metals, its plasma frequencies missed the measured ones by 13% in the median and were mostly too high, most of all in the magnets Fe and FeSn, at 1.7 and 2.6 times the measured."}, "notes": ["BoltzTraP2 interpolated the bands from 1658 irreducible k-points. The sums over the Fermi surface are at 300 K, without spin–orbit coupling. The plasma frequency is Drude's, unscreened. All electrons are taken to have one mean free path λ, which isn't calculated. Correlations that make electrons heavier are left out.", "These figures depend on the U, and this method can leave a real Mott insulator metallic.", "These are the figures of the magnetic order that is given, and can change much with that order.", "The remaining notes are on the crystal's structure and ground state.", "r²SCAN+U can choose the wrong magnetic order, or give one to a crystal that really has none."], "caution": "The crystal's structure or ground state is in some doubt; see the notes after the results.", "values": {"plasma_frequency_eV": 0.65, "rms_fermi_velocity_1e5_m_per_s": 0.79, "resistivity_times_mean_free_path_1e-16_ohm_m2": 99.3, "lowest_plasma_frequency_eV": 0.47, "highest_plasma_frequency_eV": 0.8, "resistivity_times_mean_free_path_along_best_axis_1e-16_ohm_m2": 66.2, "resistivity_times_mean_free_path_along_worst_axis_1e-16_ohm_m2": 175, "spin_polarisation_of_current_percent": 100}, "structure": {"cell": {"a": 4.027, "b": 5.329, "c": 7.879, "alpha": 88.43, "beta": 89.54, "gamma": 86.57}, "sites": [["Ag", "2i", 0.4687, 0.4884, 0.2694], ["Bi", "1a", 0, 0, 0], ["Cu", "1b", 0, 0, 0.5], ["F", "2i", 0.0407, 0.1448, 0.2814], ["F", "2i", 0.0371, 0.3371, 0.8137], ["F", "2i", 0.3781, 0.7621, 0.4733], ["F", "2i", 0.4961, 0.7703, 0.9479]], "relaxed_in": "r²SCAN+U (U = 3 eV on Cu)", "starting_structure": "a calculated one from the Alexandria database"}, "ground_state": {"method": "r²SCAN+U", "program": "dft", "energy_above_hull_meV_per_atom": 55, "magnetic_order": "ferrimagnetic"}, "notes_on_the_results": {"notes": ["The plasma frequency is 0.80 eV at 13° from [101], 0.63 at 19° from the normal to the bc plane and 0.47 at 11° from the normal to the ac plane, with a root mean square of 0.65.", "The resistivity times λ is 66.2 × 10⁻¹⁶ Ω m² at 16° from [101], 107 at 15° from the normal to the bc plane and 175 at 14° from the normal to the ac plane, with a harmonic mean of 99.3.", "The mean plasma frequency is 0.65 eV for the spin of the positive moments and 0.00 eV for the spin of the negative moments, which add in squares. In these sums the two spins have 0.36 and 0.00 states per eV and atom. With one relaxation time, the current's spin polarisation is 100%, in favour of the spin of the positive moments.", "The remaining notes are on the crystal's structure and ground state.", "The ground state's Fermi level lies about 0.2 eV below a gap of about 1.5 eV, with 1 hole between them for every 12 atoms.", "The crystal comes out as a metal with its U, which suits insulators: a U favours moments, and an order of charges or orbitals that would open a gap can be missed."]}, "run_times": {"this_property": ["r²SCAN+U single point with band energies, 8 runs (12 atoms, 560 k-points, spin-polarised): from 44 s (bands at 309 k-points) to 70 s (bands at 553 k-points) on 16 vCPUs (AMD EPYC), summing to 7.5 min.", "BoltzTraP2, band interpolation and Boltzmann transport, 3 runs (12 atoms, 4 bands): from 3 s (211 irreducible k-points) to 13 s (1,658 irreducible k-points) on 4 vCPUs (AMD EPYC), summing to 21 s.", "Together these used 2.0 vCPU-hours."]}}